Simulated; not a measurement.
{"formula": "AgSbS2", "space_group": "Pnma", "property": "lattice thermal conductivity", "of": {"temperature_K": 300}, "method": {"name": "the phonons' Boltzmann equation with three-phonon, four-phonon and isotope scattering, and wave-like tunnelling between branches, on forces from r²SCAN+rVV10", "program": "The DFT code, phono3py 4.13 and FourPhonon 1.3, with our own scripts for the force constants", "known_error": "In our test of r²SCAN near 300 K on 7 crystals with such strongly damped phonons, it was typically a factor of 1.4 from the measured value, and mostly too low."}, "notes": ["The crystal is taken as perfectly ordered, and any mixing of its elements on one kind of site, as in a solid solution, would usually lower the conductivity, and greatly if their masses differ widely.", "The conductivity is a mean over directions, for the perfect lattice as it is at 0 K, whether or not that survives to this temperature.", "The force constants were fitted to the forces in 86 randomly displaced supercells, with Born charges found by perturbation theory with r²SCAN.", "The strongest bonds set the cubic forces' share, which says little of a loosely held atom.", "The carriers' medians are weighted by the heat that each mode carries, and that of the free path needn't be the product of the other two. These medians follow whichever modes still carry the heat, so more scattering can raise them.", "The carriers' speed along a direction is only its part that way, and the figures that name no direction are of the mean.", "Branches are counted from the lowest at each wavevector.", "The phonons' mesh has 405 wavevectors, and a listed mode's share of the heat is that of all its equivalent wavevectors together. The modes nearest Γ also stand for the longer waves that the mesh misses, so their shares, and those of the lowest frequencies, depend on the mesh. The four-phonon rates are sampled at random, so the lifetime and share of a mode that is scattered mostly that way can be far off.", "Tunnelling between branches is in the conductivity, and is left out of the shares of the heat and of the medians.", "Wavevectors q are in the reciprocal axes of the conventional cell.", "The values leave out spin–orbit coupling.", "The remaining notes are on the crystal's structure and ground state.", "r²SCAN+rVV10 puts Cu's and Ag's filled d levels too high, so such a compound's gap is typically 0.6 to 1.1 eV too narrow, and can close."], "caution": "Some of these results are doubtful; see the notes after them.", "values": {"conductivity_W_per_m_K": 0.79, "conductivity_by_axis_W_per_m_K": {"a": 0.56, "b": 1.3, "c": 0.51}, "isotopically_pure_conductivity_W_per_m_K": 0.8, "conductivity_in_100_nm_grains_W_per_m_K": 0.71, "conductivity_by_axis_within_one_100_nm_grain_W_per_m_K": {"a": 0.48, "b": 1.2, "c": 0.47}, "frequency_below_which_heat_is_carried_in_100_nm_grains_cm-1": {"50%": 33, "90%": 163}, "percent_of_heat_by_the_lowest_three_branches_in_100_nm_grains": 37, "lattice_thermal_diffusivity_mm2_per_s": 0.47, "isochoric_heat_capacity_MJ_per_m3_K": 1.68, "heat_carriers": {"median_free_path_nm": 6.8, "median_speed_km_per_s": 1.4, "median_lifetime_ps": 4.9, "percent_of_heat_capacity_that_carries_half_the_heat": 1.6}, "heat_carriers_along_the_best_direction": {"median_speed_km_per_s": 1.3, "median_lifetime_ps": 3.2, "percent_of_heat_capacity_that_carries_half_the_heat": 2.0}, "heat_carriers_along_the_worst_direction": {"median_speed_km_per_s": 1.0, "median_lifetime_ps": 5.6, "percent_of_heat_capacity_that_carries_half_the_heat": 0.34}, "frequency_below_which_heat_is_carried_cm-1": {"50%": 29, "90%": 151}, "percent_of_heat_by_frequency_cm-1": {"0 to 25": 39, "25 to 50": 29, "50 to 75": 11, "75 to 100": 3, "100 to 125": 4, "125 to 150": 4, "150 to 175": 2, "175 to 200": 1, "200 to 225": 1, "225 to 250": 2, "over 250": 4}, "percent_of_heat_by_branch": {"1": 15, "2": 18, "3": 9, "4": 9, "5": 11, "6": 2, "7 to 48": 38}, "modes_that_carry_the_most_heat": [{"branch": 2, "at": "q = (0, 1/15, 0)", "equivalent_wavevectors": 2, "frequency_cm-1": 10, "speed_km_per_s": 1.8, "lifetime_ps": 71, "percent_of_heat": 3.5}, {"branch": 2, "at": "q = (1/9, 1/15, 0)", "equivalent_wavevectors": 4, "frequency_cm-1": 16, "speed_km_per_s": 1.8, "lifetime_ps": 31, "percent_of_heat": 2.9}, {"branch": 5, "at": "q = (0, 0, 1/3)", "equivalent_wavevectors": 2, "frequency_cm-1": 26, "speed_km_per_s": 3.4, "lifetime_ps": 11, "percent_of_heat": 2.8}, {"branch": 4, "at": "q = (1/9, 0, 0)", "equivalent_wavevectors": 2, "frequency_cm-1": 19, "speed_km_per_s": 2.9, "lifetime_ps": 18, "percent_of_heat": 2.5}, {"branch": 5, "at": "q = (0, 1/15, 0)", "equivalent_wavevectors": 2, "frequency_cm-1": 22, "speed_km_per_s": 3.1, "lifetime_ps": 14, "percent_of_heat": 2.2}, {"branch": 1, "at": "q = (1/9, 1/15, 1/3)", "equivalent_wavevectors": 8, "frequency_cm-1": 17, "speed_km_per_s": 1.7, "lifetime_ps": 14, "percent_of_heat": 2.1}, {"branch": 3, "at": "q = (1/9, 0, 1/3)", "equivalent_wavevectors": 4, "frequency_cm-1": 16, "speed_km_per_s": 1.8, "lifetime_ps": 17, "percent_of_heat": 1.8}, {"branch": 2, "at": "q = (1/9, 0, 0)", "equivalent_wavevectors": 2, "frequency_cm-1": 9, "speed_km_per_s": 1.4, "lifetime_ps": 55, "percent_of_heat": 1.8}], "heat_capacity_weighted_anharmonic_linewidth_percent_of_frequency": 8.0, "cubic_forces_at_classical_thermal_displacements_percent_of_harmonic": 22, "four_phonon_percent_of_heat_carrying_phonons_scattering": 21, "tunnelling_percent_of_conductivity": 27}, "measured": ["Measured on AgSbS2 (phase not stated): thermal conductivity 0.5 W/(m K) (298 K).", "Measured on AgSbS2 (alloy, Fm-3m): thermal conductivity 0.4 W/(m K) (300 K)."], "structure": {"cell": {"a": 6.195, "b": 3.858, "c": 15.555}, "sites": [["Ag", "4c", 0.2364, 0.25, 0.1784], ["Sb", "4c", 0.2417, 0.25, 0.9427], ["S", "4c", 0.1315, 0.25, 0.5813], ["S", "4c", 0.3261, 0.25, 0.3351]], "relaxed_in": "r²SCAN+rVV10", "starting_structure": "a calculated one from the Open Quantum Materials Database"}, "ground_state": {"method": "r²SCAN+rVV10", "program": "dft", "energy_above_hull_meV_per_atom": 16, "magnetic_order": "none"}, "notes_on_the_results": {"notes": ["The conductivity would be 21% higher without four-phonon scattering, and 2% lower in the relaxation-time approximation.", "Our own correction for the longest sound waves, which phono3py's mesh samples poorly, gives 8% of the conductivity.", "The grains' walls are taken to scatter every phonon. The conductivity in grains includes 0.21 W/(m K) of tunnelling, which was calculated again with the walls' scattering added to the modes' widths. The values by axis within one grain include tunnelling.", "Tunnelling isn't calculated again for the mean values without four-phonon scattering and with one isotope of each element, but is held at 0.21 W/(m K).", "By the fitted force constants, the lowest optical mode at Γ is 10 cm⁻¹, moving the atoms mostly along b, with 51% of its kinetic energy on Sb, 33% on Ag and 16% on S; and the lowest mode of the waves that double the cell, at q = (0, 0, 1/2), is 9 cm⁻¹, moving the atoms mostly along b, with 47% of its kinetic energy on Sb, 35% on Ag and 18% on S. Under 40 cm⁻¹ the fit can be off by tens of cm⁻¹, and can hide a weak instability. A mode can be low because its atoms are heavy, so these shares needn't show which atom is held most loosely.", "At 300 K its phonons are strongly damped. Heat then also shifts their frequencies, which is left out, and can change the value by a third or more.", "The fitted force constants give no imaginary phonon.", "Its harmonic spectrum, by frozen waves, leaves it unsettled whether any mode is imaginary.", "The remaining notes are on the crystal's structure and ground state.", "The crystal lies 16 meV per atom above another structure of this formula, a measured one (COD 9002733) in space group C2/c."]}, "run_times": {"this_property": ["Drawing of randomly displaced supercells: 1 s on 4 vCPUs (Intel Xeon).", "r²SCAN+rVV10 single point, 90 runs: from 6 s (48 atoms, 5 k-points) to 69 s (80 atoms, 12 k-points) on 16 vCPUs, summing to 39 min.", "r²SCAN DFPT permittivity and Born charges with their ground state (16 atoms, 48 k-points, 162-point k-mesh for the density and further k-points of its own for the field's response): 1.7 min on 16 vCPUs (Intel Xeon).", "phono3py and FourPhonon, phonon Boltzmann transport with three-phonon scattering and randomly sampled four-phonon processes, after a fit of force constants to given forces (16 atoms, 405 three-phonon q-points): 3.4 min on 16 vCPUs (AMD EPYC).", "Together these used 12 vCPU-hours."]}}